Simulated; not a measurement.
{"formula": "W2Mo5Cr", "space_group": "P2/m", "property": "orbital make-up of the electronic states", "method": {"name": "r²SCAN, with Löwdin's projections of the states", "program": "our DFT code", "known_error": "In our tests on 61 crystals, our DFT code and VASP agreed within 0.05 eV on a centre and 1 point on a share nine times in ten, but another choice of orbitals often changes a share by 10 to 60% of itself, and typically moves a centre by 0.1 eV, or by 0.3 for an early metal's d and 0.7 for a metal's p."}, "notes": ["Our DFT code projects the states on free atoms' orbitals, made orthogonal by Löwdin's method, and our own script averages over energy, so counts and shares are approximate.", "A shell's centre is the mean energy of the middle 80% of its filled states, over all its element's atoms, and its marks are the means around their 10% and 90% points. Its count includes its share of the bonds, so a formally empty shell has one too.", "Energies are from the Fermi level, and states are counted down to −17 eV. A shell may have gaps between its marks, so its centre is a mean and needn't be a level. Weight in a distant band can pull a mark far out, and the centre too.", "Densities of states are of both spins, and are converged to about 5%, except beside narrow peaks and in dips. Those at the Fermi level are averaged over about 0.1 eV, so beside a steep edge they take in its tail.", "The rest of the states lies in shells that aren't named, such as most elements' outer s, or in no orbital, as between the atoms. Most metals' empty p shells aren't projected on, so their neighbours' counts and shares take in part of that weight.", "These states are calculated without spin–orbit coupling, which would split W 5d.", "The remaining notes are on the crystal's structure and ground state.", "r²SCAN puts the magnetic metals Cr, Fe and Co too low in energy beside many of their compounds, so one that has been made can seem unstable, most of all where that element is among its competing phases.", "r²SCAN can give a metal moments that are too large, or that the real one lacks, and can choose the wrong order."], "structure": {"cell": {"a": 5.423, "b": 4.422, "c": 10.369, "beta": 99.99}, "sites": [["W", "2m", 0.1294, 0, 0.3764], ["W", "2m", 0.3768, 0, 0.1236], ["Mo", "1b", 0, 0.5, 0], ["Mo", "1f", 0, 0.5, 0.5], ["Mo", "2m", 0.1285, 0, 0.8764], ["Mo", "2m", 0.376, 0, 0.6247], ["Mo", "2n", 0.2514, 0.5, 0.2488], ["Mo", "2n", 0.2517, 0.5, 0.7493], ["Cr", "1e", 0.5, 0.5, 0], ["Cr", "1h", 0.5, 0.5, 0.5]], "relaxed_in": "r²SCAN", "starting_structure": "a calculated one from the Alexandria database"}, "values": {"filled_shells": {"W 5d": {"electrons_per_atom": 4.8, "centre_eV": -3.02, "lower_mark_eV": -4.9, "upper_mark_eV": -1.2}, "Mo 4d": {"electrons_per_atom": 5.2, "centre_eV": -2.95, "lower_mark_eV": -4.9, "upper_mark_eV": -1.1}, "Cr 3d": {"electrons_per_atom": 5.0, "centre_eV": -2.24, "lower_mark_eV": -4.1, "upper_mark_eV": -0.7}}, "states_at_the_fermi_level_per_eV_per_atom": 0.43, "mean_states_per_eV_per_atom_in_ranges_from_the_fermi_level": {"−1.5 to 0 eV": 0.68, "−0.3 to 0 eV": 0.53, "0 to 0.3 eV": 0.48, "0 to 1.5 eV": 0.91}, "shares_at_the_fermi_level_percent": {"Mo 4d": 50, "Cr 3d": 17, "W 5d": 17, "the rest": 16}, "states_at_the_fermi_level_per_eV_per_atom_of_its_element": {"W 5d": 0.29, "Mo 4d": 0.35, "Cr 3d": 0.6}}, "ground_state": {"method": "r²SCAN", "program": "our DFT code", "energy_above_hull_meV_per_atom": 72, "magnetic_order": "ferrimagnetic"}, "notes_on_the_results": {"notes": ["Within 1.5 eV of the Fermi level the density of states, per eV and atom and averaged over about 0.1 eV, is highest (1.26) at the lower end of that range. Within 1.5 eV of the Fermi level it is lowest (0.43) at +0.05 eV."]}, "run_times": {"this_property": ["Our DFT code, r²SCAN single point with density of states (16 atoms, 224 k-points, 1,260-point k-mesh for the density of states, spin-polarised): 3.0 min on 16 vCPUs (AMD EPYC)."]}}